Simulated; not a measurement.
{"formula": "Fe5CoPt2", "space_group": "I4/mmm", "property": "electric field gradients and quadrupole couplings", "method": {"name": "r²SCAN", "program": "our DFT code", "known_error": "These runs use our DFT code's usual PAW data, as the ground state did."}, "notes": ["The gradients are for atoms at rest. Vzz is the tensor's principal value of largest size. A coupling is the size of eQVzz/h, for the isotope's tabulated quadrupole moment Q (Stone, IAEA, INDC(NDS)-0833, 2021). A site's number counts its element's sites in the structure's order.", "Spin–orbit coupling is left out, which can move the gradients at and beside Pt. In our tests it moved some heavy elements' by next to nothing, and Bi's in Bi₂Se₃ by over half.", "We haven't compared a gradient at Pt with measurement, so the known error doesn't cover it.", "The gradients are those of the magnetic state, whose order, uneven filling of the orbitals or slight distortion can give a site a gradient or an asymmetry that the structure's symmetry forbids. Where it makes a site's atoms differ, the largest is given. An NQR line leaves out the hyperfine field of that order, which would split it.", "The remaining notes are on the crystal's structure and ground state.", "r²SCAN puts the magnetic metals Cr, Fe and Co too low in energy beside many of their compounds, so one that has been made can seem unstable, most of all where that element is among its competing phases.", "r²SCAN can give a metal moments that are too large, or that the real one lacks, and can choose the wrong order."], "caution": "Some of these results are doubtful; see the notes after them.", "structure": {"cell": {"a": 5.639, "c": 6.543}, "sites": [["Fe", "2a", 0, 0, 0], ["Fe", "8f", 0.25, 0.25, 0.25], ["Co", "2b", 0, 0, 0.5], ["Pt", "4c", 0, 0.5, 0]], "relaxed_in": "r²SCAN", "starting_structure": "a calculated one from the Alexandria database"}, "values": {"sites": {"Fe1": {"Vzz_1e21_V_per_m2": 1.31, "asymmetry": 0.0}, "Fe2": {"Vzz_1e21_V_per_m2": 2.24, "asymmetry": 0.66}, "Co": {"Vzz_1e21_V_per_m2": 2.15, "asymmetry": 0.0, "isotope": "59Co", "quadrupole_coupling_size_MHz": 21.9, "highest_NQR_line_MHz": 4.68}, "Pt": {"Vzz_1e21_V_per_m2": -2.89, "asymmetry": 0.08, "Vzz_axis": "at right angles to c (towards a neighbouring Fe)"}}}, "ground_state": {"method": "r²SCAN", "program": "our DFT code", "energy_above_hull_meV_per_atom": 55, "magnetic_order": "ferromagnetic"}, "repeats": [{"of": "a calculation of field gradients", "report": ["Electric field gradients at Pt, by VASP in r²SCAN, for the crystal at rest. Vzz is the tensor's principal value of largest size, in 10²¹ V/m², and η its asymmetry. Every atom is held where it was in our DFT code's calculation of the field gradients.", "Pt: Vzz = −4.39 at right angles to c (towards a neighbouring Fe) and η = 0.89.", "Vzz at other sites: Fe1 +1.01, Fe2 +2.02 (with η = 0.88, so of unsure sign), Co +1.84.", "Spin–orbit coupling is left out, which can move the gradients at and beside Pt.", "The number of sites follows from the structure, which the repeat holds, so it isn't checked.", "In our repeats of about 150 crystals, VASP's gradients of over 10²¹ V/m² at Os to Hg differed in size from those of our DFT code by a median 19%, and were the larger four times in five."]}], "notes_on_the_results": {"notes": ["Among the atoms of Pt, Vzz lies along 2 different directions.", "By Löwdin's projections in our DFT code, Pt's d orbitals hold 9.05 electrons, and dxy + dx²−y² − (dxz + dyz)/2 − dz² is +0.03, with z along the axis of Vzz. These counts move charge from anions to cations, so they compare only between sites with like neighbours, and to about 0.03 electron. A positive imbalance makes Vzz more positive, but uneven p orbitals, which aren't counted, often outweigh it.", "The gradient at Pt is what is left of large parts that cancel.", "At Fe1, Fe2 and Co, a coarser mesh of k-points may change the gradient by up to a quarter, or by 0.04 × 10²¹ V/m² where it is small."]}, "run_times": {"this_property": ["Our DFT code, r²SCAN single point with electric field gradients (8 atoms, 16×16×16 k-mesh, spin-polarised): 67 s on 16 vCPUs (Intel Xeon).", "Our DFT code, r²SCAN single point with electric field gradients on a coarser k-mesh as a check (8 atoms, 2,000 k-points, spin-polarised): 2.6 min on 4 vCPUs (Intel Xeon).", "Our DFT code, r²SCAN single point (8 atoms, 10×10×10 k-mesh, spin-polarised): 2.1 min on 4 vCPUs (Intel Xeon).", "Together these used 37 vCPU-minutes."]}}